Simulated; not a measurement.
{"formula": "Sr2AgIn3Ga4", "space_group": "P-4m2", "property": "relaxed structure and formation energy", "method": {"name": "r²SCAN", "program": "dft", "known_error": "On alloys and other crystals with few anions or none in our tests, it missed measured formation enthalpies by 0.05 eV per atom and volumes by 1.5% on average. Its competing phases and elements may have used any of our builds. Put on one zero, their energies agreed within 0.13 meV per atom in nine of ten, but about one magnetic run in fifty ended in another state."}, "notes": ["A learned potential took the relaxation's first steps, and DFT finished it. No distortion of lower symmetry was looked for, except any that an order of spins or orbitals brings, so the crystal may be unstable against one.", "The hull is built from a list of measured and predicted phases of these elements, in the same method. Most of those were relaxed by a learned potential and then loosely by DFT, which in a few left the potential's cell as it was.", "In our tests the cohesive energies of 22 transition metals missed by 0.4 eV per atom on average, and a compound carries its elements' errors in proportion.", "The states at the Fermi level are averaged over about 0.1 eV.", "A label such as In1 counts that element's sites, in the structure's order.", "The formation energy is relative to fcc Sr (ferromagnetic in r²SCAN, unlike the real metal; the moments lower that metal by about 8 meV per Sr atom), fcc Ag, tetragonal In and α-Ga.", "Our list of phases has no other structure of this formula, so none was compared."], "structure": {"cell": {"a": 4.557, "c": 11.562}, "sites": [["Sr", "2g", 0, 0.5, 0.2461], ["Ag", "1a", 0, 0, 0], ["In", "1b", 0.5, 0.5, 0], ["In", "2g", 0, 0.5, 0.6367], ["Ga", "1c", 0.5, 0.5, 0.5], ["Ga", "1d", 0, 0, 0.5], ["Ga", "2g", 0, 0.5, 0.8677]], "relaxed_in": "r²SCAN", "before_relaxation": {"source": "a calculated one from the Alexandria database", "space_group": "P-4m2", "cell": {"a": 4.61, "c": 11.633}, "sites": [["Sr", "2g", 0, 0.5, 0.2454], ["Ag", "1a", 0, 0, 0], ["In", "1b", 0.5, 0.5, 0], ["In", "2g", 0, 0.5, 0.6375], ["Ga", "1c", 0.5, 0.5, 0.5], ["Ga", "1d", 0, 0, 0.5], ["Ga", "2g", 0, 0.5, 0.8685]]}}, "values": {"formation_energy_eV_per_atom": -0.399, "energy_above_hull_meV_per_atom": 48, "cohesive_energy_eV_per_atom": 2.9, "band_gap_eV": 0.0, "states_at_fermi_level_per_eV_per_atom": 0.3, "unenhanced_sommerfeld_coefficient_mJ_per_K2_per_mol_of_atoms": 0.7, "density_g_per_cm3": 6.27, "volume_Å3_per_atom": 24.01, "magnetic_order": "none", "dimensions_of_bonding": 3, "is_polar": false, "nearest_neighbours_Å": {"In–Ga": 2.67, "Ag–Ga": 2.74, "Sr–Ga": 3.48}, "neighbours": {"Sr": "8 Ga (4 at 3.48 and 4 at 3.72 Å), 6 In (4 at 3.50 and 2 at 3.65 Å) and 2 Ag at 3.65 Å", "Ag": "4 Ga at 2.74 Å, 4 In at 3.22 Å and 4 Sr at 3.65 Å [distorted cuboctahedron]", "In1": "4 Ga at 2.74 Å, 4 Ag at 3.22 Å and 4 Sr at 3.65 Å [distorted cuboctahedron]", "In2": "5 Ga (1 at 2.67 and 4 at 2.77 Å) and 4 Sr at 3.50 Å", "Ga1 and Ga2": "4 In at 2.77 Å, 4 Ga at 3.22 Å and 4 Sr at 3.72 Å [distorted cuboctahedron]", "Ga3": "3 In (1 at 2.67 and 2 at 2.74 Å), 2 Ag at 2.74 Å and 4 Sr at 3.48 Å"}, "lowest_mixture_of_other_formulas": [{"formula": "SrGa4", "space_group": "I4/mmm", "share_of_atoms": 0.5, "formation_energy_eV_per_atom": -0.479, "structure_is_from": "the Materials Project"}, {"formula": "SrAgIn3", "space_group": "I4mm", "share_of_atoms": 0.5, "formation_energy_eV_per_atom": -0.415, "structure_is_by_analogy": true}], "energy_above_that_mixture_meV_per_atom": 48}, "notes_on_the_results": {"notes": ["No moments survive from a start with parallel spins."]}, "run_times": {"relaxation_and_ground_state": ["The learned potential PET-MAD, first guess at the structure, which DFT may not use (10 atoms): 12 s on 4 vCPUs (AMD EPYC).", "r²SCAN single point, 4 runs (10 atoms): from 12 s (128 k-points, light settings) to 26 s (384 k-points) on 4 vCPUs (AMD EPYC), summing to 71 s.", "r²SCAN relaxation (10 atoms, 192 k-points, 5 steps): 13 s on 16 vCPUs (AMD EPYC).", "r²SCAN single point with band energies (10 atoms, 196 k-points, bands at 93 k-points): 14 s on 16 vCPUs (AMD EPYC).", "Together these used 13 vCPU-minutes."]}}